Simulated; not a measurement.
{"formula": "CaPtAuGe2", "space_group": "P4/nmm", "property": "optical response and colour of a metal", "method": {"name": "r²SCAN", "program": "dft", "known_error": "In our tests on 21 metals, its reflectance near 633 nm missed the measured one by 4 percentage points in the median, but by 19 to 28 in copper, TiN and AuAl₂, and in an earlier test by 38 in VN."}, "notes": ["The spectrum is that of independent particles, without local fields or spin–orbit coupling. The free electrons' damping isn't calculated, but taken as 0.1 eV. The transitions between bands are smeared by 0.1 eV, and their lifetimes, which would smooth peaks and dips, are left out.", "A reflectance is a flat surface's at normal incidence, and the colour is that of its mirror reflection in daylight. They and ε are means over polarisations. The film is free-standing and has that mean ε, and the sunlight is AM1.5G. The sphere is far smaller than the wavelength, and a value for a range is a mean over photon energy.", "r²SCAN puts the filled d bands of Au too high, so any transitions from them begin too low, in a true metal by some tenths of an eV.", "The lowest plasmon is taken as the first energy at which ε₁ rises through zero with an ε₂ under 2, or under 5 if that zero is sharp. The strongest peak of energy loss can lie far higher. Over 8 eV ε₁ often grazes zero, so the plasmon can be many eV wide, and another zero could have counted. Its energy hasn't been tested against measurement."], "structure": {"origin_choice": 2, "cell": {"a": 4.386, "c": 10.186}, "sites": [["Ca", "2c", 0.25, 0.25, 0.2519], ["Pt", "2c", 0.25, 0.25, 0.6177], ["Au", "2a", 0.75, 0.25, 0], ["Ge", "2b", 0.75, 0.25, 0.5], ["Ge", "2c", 0.25, 0.25, 0.8566]], "relaxed_in": "r²SCAN", "starting_structure": "a guess, made by putting other elements into another crystal's structure, and relaxing or resizing it with learned potentials"}, "values": {"unscreened_plasma_energy_of_free_electrons_eV": 5.34, "least_unscreened_plasma_energy_over_polarisations_eV": 4.51, "polarisation_of_plasmon_and_onset": "across c", "lowest_plasmon_eV": 13.71, "interband_onset_eV": null, "reflectance_percent": {"450 nm": 49, "550 nm": 54, "633 nm": 59, "650 nm": 59}, "permittivity_at_633_nm": {"ε1": -7.1, "ε2": 15}, "interband_ε2": {"0.5 eV": 46, "0.75 eV": 42, "1 eV": 24, "1.25 eV": 19, "1.5 eV": 17, "2 eV": 14, "3 eV": 8.0, "5 eV": 7.1}, "plasmonic_quality_−ε1/ε2_at_633_nm": 0.47, "colour_CIELAB": {"L*": 79, "a*": 1, "b*": 6, "C*": 6}, "sunlight_absorbed_by_an_opaque_piece_percent": 37, "daylight_through_a_10_nm_film_percent": 35, "width_of_hyperbolic_range_eV": 0.0, "absorption_of_a_small_sphere_in_water_um2_per_um3": {"400 to 700 nm": 25, "700 to 1350 nm": 6.4}, "mean_interband_ε2_from_800_to_2500_nm": 29}, "ground_state": {"method": "r²SCAN", "program": "dft", "energy_above_hull_meV_per_atom": 4, "magnetic_order": "none"}, "notes_on_the_results": {"notes": ["The free electrons' plasma energy is 5.34 eV (5.7 across c and 4.5 along c). The plasmon is given for light polarised across c, where the crystal conducts best. That polarisation's ε₁ first rises through zero at 3.89 eV, but with an ε₂ of 6.5 that is too damped to count as a plasmon. The lowest zero that is sharp, or has little loss, is the plasmon at 13.71 eV.", "For light polarised across c, the ε₂ of the transitions between bands is already over 1 at 0.3 eV, the lowest energy that is looked at, so no onset is given. A clear window, in which it stays under 1 just above the plasmon, is looked for only where the plasmon lies under 5 eV.", "At 633 nm, by axis, ε is −4.2 + 14i across c and −13 + 17i along c. Depending on the polarisation, it reflects 55% across c and 69% along c, a contrast of 14 points.", "The absorption of a small sphere of it in water has no strong, clear peak between 0.5 and 5 eV, but rises to 54 μm² per μm³ by 5 eV. The sphere's plasmon needs ε₁ near −3.5 and a small ε₂.", "From 3.07 eV to 3.88 eV, ε₁ is negative for one polarisation and positive for another, and that is the widest of several such stretches. But to count as hyperbolic it has to be larger in size than ε₂ in both, and no such range is 0.05 eV wide. Within that stretch it comes nearest at 3.28 eV, where ε is −1.6 + 8.1i across c and 1.3 + 6.2i along c."]}, "run_times": {"this_property": ["r²SCAN single point with independent-particle optics (10 atoms, 294 k-points, 147-point k-mesh for the optics, 155 bands, k·p interpolation between the k-points): 82 s on 4 vCPUs (AMD EPYC)."]}}